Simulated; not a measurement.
{"series": "Ions by the loss of OH from M(OH)(OtBu), in the gas", "what_changes": "the central atom, M", "about": "These values are gathered from the members' own records, and the series may have further members that aren't given here. A pair of members is compared in the methods that have both. The methods disagree on it if two put it in opposite orders, each by more than any stated margin, and it's otherwise too close to tell if one is within that margin. Signs are counted likewise. A percentage is null where the mean size is within the margin. Agreement between methods doesn't show that they're right.", "quantities": [{"quantity": "the threshold at 0 K of dissociative attachment, with the electron on what is lost, in eV", "methods_and_checks": ["A threshold is the least energy that an electron has to bring for the parts at rest, with no barrier or resonance calculated, and a negative one means that the step gives out energy. Single points in PySCF, in a triple-zeta basis with diffuse functions (quadruple zeta for CCSD(T)), on ωB97X-D3(BJ) structures, with a shared spin–orbit shift and, unless the value is vertical, zero-point energy. A member may never have been made. Each ion has the lowest form that any start reached. Other isomers weren't searched for, and may lie lower. Thresholds of attachment aren't checked against measurements."], "members": [{"member": "e⁻ + Mg(OH)(OtBu) → Mg(OtBu) + OH⁻", "ωB97M-V": 2.98, "PBE0-D3(BJ)": 2.79, "r²SCAN-D4": 2.81, "B2GP-PLYP-D3(BJ)": 2.85, "CCSD(T)": 2.92}, {"member": "e⁻ + Si(OH)(OtBu) → Si(OtBu) + OH⁻", "ωB97M-V": 3.66, "PBE0-D3(BJ)": 3.53, "r²SCAN-D4": 3.53, "B2GP-PLYP-D3(BJ)": 3.53, "CCSD(T)": 3.55}, {"member": "e⁻ + Ge(OH)(OtBu) → Ge(OtBu) + OH⁻", "ωB97M-V": 2.8, "PBE0-D3(BJ)": 2.79, "r²SCAN-D4": 2.81, "B2GP-PLYP-D3(BJ)": 2.77, "CCSD(T)": 2.77}, {"member": "e⁻ + S(OH)(OtBu) → S(OtBu) + OH⁻", "ωB97M-V": 1.42, "PBE0-D3(BJ)": 1.43, "r²SCAN-D4": 1.36, "B2GP-PLYP-D3(BJ)": 1.25, "CCSD(T)": 1.3}, {"member": "e⁻ + Se(OH)(OtBu) → Se(OtBu) + OH⁻", "ωB97M-V": 1.13, "PBE0-D3(BJ)": 1.2, "r²SCAN-D4": 1.15, "B2GP-PLYP-D3(BJ)": 1.05, "CCSD(T)": 1.11}, {"member": "e⁻ + Te(OH)(OtBu) → Te(OtBu) + OH⁻", "ωB97M-V": 1.13, "PBE0-D3(BJ)": 1.19, "r²SCAN-D4": 1.16, "B2GP-PLYP-D3(BJ)": 1.08, "CCSD(T)": 1.13}], "agreement": {"margin": 0.05, "all methods": {"on_each_member's_sign": {"agree": 6, "disagree": 0}, "on_each_pair's_order": {"agree": 13, "disagree": 0, "too_close_to_tell": 2}}, "PBE0-D3(BJ) against ωB97M-V": {"on_each_member's_sign": {"agree": 6, "disagree": 0}, "on_each_pair's_order": {"agree": 13, "disagree": 0, "too_close_to_tell": 2}, "mean_difference": -0.0317, "mean_absolute_difference_as_percent_of_the_mean_size": 3.6, "mean_absolute_difference_in_changes_between_members_as_percent_of_their_mean_size": 9.7}, "r²SCAN-D4 against ωB97M-V": {"on_each_member's_sign": {"agree": 6, "disagree": 0}, "on_each_pair's_order": {"agree": 13, "disagree": 0, "too_close_to_tell": 2}, "mean_difference": -0.05, "mean_absolute_difference_as_percent_of_the_mean_size": 3.2, "mean_absolute_difference_in_changes_between_members_as_percent_of_their_mean_size": 7.8}, "B2GP-PLYP-D3(BJ) against ωB97M-V": {"on_each_member's_sign": {"agree": 6, "disagree": 0}, "on_each_pair's_order": {"agree": 14, "disagree": 0, "too_close_to_tell": 1}, "mean_difference": -0.0983, "mean_absolute_difference_as_percent_of_the_mean_size": 4.5, "mean_absolute_difference_in_changes_between_members_as_percent_of_their_mean_size": 5.1}, "CCSD(T) against ωB97M-V": {"on_each_member's_sign": {"agree": 6, "disagree": 0}, "on_each_pair's_order": {"agree": 14, "disagree": 0, "too_close_to_tell": 1}, "mean_difference": -0.0567, "mean_absolute_difference_as_percent_of_the_mean_size": 2.6, "mean_absolute_difference_in_changes_between_members_as_percent_of_their_mean_size": 4.6}}}, {"quantity": "the threshold at 0 K of dissociative ionisation, in eV", "methods_and_checks": ["A threshold is the least energy that an electron has to bring for the parts at rest, with no barrier or resonance calculated, and a negative one means that the step gives out energy. Single points in PySCF, in a triple-zeta basis with diffuse functions (quadruple zeta for CCSD(T)), on ωB97X-D3(BJ) structures, with a shared spin–orbit shift and, unless the value is vertical, zero-point energy. A member may never have been made. Each ion has the lowest form that any start reached. Other isomers weren't searched for, and may lie lower. The check that follows covers only the members that are marked as within it. On 16 measured thresholds of dissociative ionisation (of halomethanes, three hydrides and three carbonyls), ωB97M-V is off by a mean of 0.25 eV (2.1%), which passes the limit of 3% that was set beforehand, as do its trends."], "members": [{"member": "e⁻ + Mg(OH)(OtBu) → Mg(OtBu)⁺ (rearranged) + OH + 2 e⁻", "note": "Mg(OtBu)⁺ has 1 new Mg–C contact at a bonding distance (2.29 Å). So this value isn't comparable with an intact ion's.", "ωB97M-V": 11.66, "PBE0-D3(BJ)": 11.49, "r²SCAN-D4": 11.52, "B2GP-PLYP-D3(BJ)": 11.72, "CCSD(T)": 11.78}, {"member": "e⁻ + Si(OH)(OtBu) → Si(OtBu)⁺ + OH + 2 e⁻", "ωB97M-V": 11.05, "PBE0-D3(BJ)": 11.09, "r²SCAN-D4": 11.13, "B2GP-PLYP-D3(BJ)": 11.05, "CCSD(T)": 11.19}, {"member": "e⁻ + Ge(OH)(OtBu) → Ge(OtBu)⁺ + OH + 2 e⁻", "ωB97M-V": 10.61, "PBE0-D3(BJ)": 10.58, "r²SCAN-D4": 10.64, "B2GP-PLYP-D3(BJ)": 10.58, "CCSD(T)": 10.71}, {"member": "e⁻ + S(OH)(OtBu) → S(OtBu)⁺ (as loosely held pieces) + OH + 2 e⁻", "note": "S(OtBu)⁺ has 1 stretched or broken C–O bond (2.71 Å). Without the long bond, its pieces are SO (Hirshfeld charge +0.09) and C4H9 (Hirshfeld charge +0.91). So this value isn't comparable with an intact ion's.", "ωB97M-V": 10.98, "PBE0-D3(BJ)": 10.81, "r²SCAN-D4": 10.61, "B2GP-PLYP-D3(BJ)": 10.77, "CCSD(T)": 11.1}, {"member": "e⁻ + Se(OH)(OtBu) → Se(OtBu)⁺ + OH + 2 e⁻", "ωB97M-V": 11.05, "PBE0-D3(BJ)": 10.92, "r²SCAN-D4": 10.83, "B2GP-PLYP-D3(BJ)": 10.9, "CCSD(T)": 11.14}, {"member": "e⁻ + Te(OH)(OtBu) → Te(OtBu)⁺ + OH + 2 e⁻", "ωB97M-V": 10.79, "PBE0-D3(BJ)": 10.64, "r²SCAN-D4": 10.57, "B2GP-PLYP-D3(BJ)": 10.66, "CCSD(T)": 10.85}], "agreement": {"margin": 0.05, "all methods": {"on_each_member's_sign": {"agree": 6, "disagree": 0}, "on_each_pair's_order": {"agree": 10, "disagree": 1, "too_close_to_tell": 4}}, "PBE0-D3(BJ) against ωB97M-V": {"on_each_member's_sign": {"agree": 6, "disagree": 0}, "on_each_pair's_order": {"agree": 14, "disagree": 0, "too_close_to_tell": 1}, "mean_difference": -0.102, "mean_absolute_difference_as_percent_of_the_mean_size": 1.0, "mean_absolute_difference_in_changes_between_members_as_percent_of_their_mean_size": 24.4}, "r²SCAN-D4 against ωB97M-V": {"on_each_member's_sign": {"agree": 6, "disagree": 0}, "on_each_pair's_order": {"agree": 11, "disagree": 1, "too_close_to_tell": 3}, "mean_difference": -0.14, "mean_absolute_difference_as_percent_of_the_mean_size": 1.6, "mean_absolute_difference_in_changes_between_members_as_percent_of_their_mean_size": 50.5}, "B2GP-PLYP-D3(BJ) against ωB97M-V": {"on_each_member's_sign": {"agree": 6, "disagree": 0}, "on_each_pair's_order": {"agree": 14, "disagree": 0, "too_close_to_tell": 1}, "mean_difference": -0.0767, "mean_absolute_difference_as_percent_of_the_mean_size": 0.9, "mean_absolute_difference_in_changes_between_members_as_percent_of_their_mean_size": 31.1}, "CCSD(T) against ωB97M-V": {"on_each_member's_sign": {"agree": 6, "disagree": 0}, "on_each_pair's_order": {"agree": 13, "disagree": 0, "too_close_to_tell": 2}, "mean_difference": 0.105, "mean_absolute_difference_as_percent_of_the_mean_size": 1.0, "mean_absolute_difference_in_changes_between_members_as_percent_of_their_mean_size": 8.4}}}, {"quantity": "the threshold at 0 K of dissociative attachment, with the electron on what remains, in eV", "methods_and_checks": ["A threshold is the least energy that an electron has to bring for the parts at rest, with no barrier or resonance calculated, and a negative one means that the step gives out energy. Single points in PySCF, in a triple-zeta basis with diffuse functions (quadruple zeta for CCSD(T)), on ωB97X-D3(BJ) structures, with a shared spin–orbit shift and, unless the value is vertical, zero-point energy. A member may never have been made. Each ion has the lowest form that any start reached. Other isomers weren't searched for, and may lie lower. Thresholds of attachment aren't checked against measurements."], "members": [{"member": "e⁻ + Mg(OH)(OtBu) → Mg(OtBu)⁻ + OH", "ωB97M-V": 3.36, "PBE0-D3(BJ)": 3.15, "r²SCAN-D4": 3.28, "B2GP-PLYP-D3(BJ)": 3.44, "CCSD(T)": 3.41}, {"member": "e⁻ + Si(OH)(OtBu) → Si(OtBu)⁻ + OH", "ωB97M-V": 5.06, "PBE0-D3(BJ)": 4.6, "r²SCAN-D4": 4.56, "B2GP-PLYP-D3(BJ)": 4.93, "CCSD(T)": 4.91}, {"member": "e⁻ + Ge(OH)(OtBu) → Ge(OtBu)⁻ + OH", "ωB97M-V": 3.9, "PBE0-D3(BJ)": 3.65, "r²SCAN-D4": 3.62, "B2GP-PLYP-D3(BJ)": 3.91, "CCSD(T)": 3.88}, {"member": "e⁻ + S(OH)(OtBu) → S(OtBu)⁻ + OH", "ωB97M-V": 1.52, "PBE0-D3(BJ)": 1.52, "r²SCAN-D4": 1.49, "B2GP-PLYP-D3(BJ)": 1.46, "CCSD(T)": 1.44}, {"member": "e⁻ + Se(OH)(OtBu) → Se(OtBu)⁻ + OH", "ωB97M-V": 1.06, "PBE0-D3(BJ)": 1.07, "r²SCAN-D4": 1.06, "B2GP-PLYP-D3(BJ)": 1.06, "CCSD(T)": 1.06}, {"member": "e⁻ + Te(OH)(OtBu) → Te(OtBu)⁻ + OH", "ωB97M-V": 1.0, "PBE0-D3(BJ)": 0.99, "r²SCAN-D4": 1.01, "B2GP-PLYP-D3(BJ)": 1.05, "CCSD(T)": 1.05}], "agreement": {"margin": 0.05, "all methods": {"on_each_member's_sign": {"agree": 6, "disagree": 0}, "on_each_pair's_order": {"agree": 14, "disagree": 0, "too_close_to_tell": 1}}, "PBE0-D3(BJ) against ωB97M-V": {"on_each_member's_sign": {"agree": 6, "disagree": 0}, "on_each_pair's_order": {"agree": 15, "disagree": 0}, "mean_difference": -0.153, "mean_absolute_difference_as_percent_of_the_mean_size": 5.9, "mean_absolute_difference_in_changes_between_members_as_percent_of_their_mean_size": 10.8}, "r²SCAN-D4 against ωB97M-V": {"on_each_member's_sign": {"agree": 6, "disagree": 0}, "on_each_pair's_order": {"agree": 14, "disagree": 0, "too_close_to_tell": 1}, "mean_difference": -0.147, "mean_absolute_difference_as_percent_of_the_mean_size": 5.7, "mean_absolute_difference_in_changes_between_members_as_percent_of_their_mean_size": 11.2}, "B2GP-PLYP-D3(BJ) against ωB97M-V": {"on_each_member's_sign": {"agree": 6, "disagree": 0}, "on_each_pair's_order": {"agree": 14, "disagree": 0, "too_close_to_tell": 1}, "mean_difference": -0.00833, "mean_absolute_difference_as_percent_of_the_mean_size": 2.1, "mean_absolute_difference_in_changes_between_members_as_percent_of_their_mean_size": 4.5}, "CCSD(T) against ωB97M-V": {"on_each_member's_sign": {"agree": 6, "disagree": 0}, "on_each_pair's_order": {"agree": 14, "disagree": 0, "too_close_to_tell": 1}, "mean_difference": -0.025, "mean_absolute_difference_as_percent_of_the_mean_size": 2.2, "mean_absolute_difference_in_changes_between_members_as_percent_of_their_mean_size": 4.6}}}]}